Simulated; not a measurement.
{"formula": "GaAsO4", "space_group": "P3_121", "property": "the elastic constants, and the bulk, shear and Young's moduli", "method": {"name": "small strains, starting from the crystal as relaxed in r²SCAN", "program": "VASP 6.6.1", "run_in": "r²SCAN", "as_run": ["VASP strained the relaxed crystal, in r²SCAN."], "by_quantity": ["bulk modulus: r²SCAN, Hill's mean"], "in_general": "The cell is strained slightly along each independent direction, its atoms are relaxed, and the elastic constants are read from the stresses, in the ground state's own method and magnetic order. The moduli are Hill's means for a dense polycrystal at 0 K. They say how a perfect crystal gives at first, and nothing of when it yields or breaks. Our DFT code, VASP or ABINIT gives the forces and stresses, and our own scripts fit the constants to them. Outside our DFT code they also relax the atoms, and they correct VASP's stress for its cutoff."}, "notes": ["VASP strained the relaxed crystal, in r²SCAN."], "structure": {"cell": {"a": 4.999, "c": 11.448}, "sites": [["Ga", "3a", 0.4499, 0, "1/3"], ["As", "3b", 0.4487, 0, "5/6"], ["O", "6c", 0.0781, 0.6816, 0.2837], ["O", "6c", 0.1004, 0.7039, 0.7952]], "relaxed_in": "r²SCAN", "starting_structure": "a measured one from the Crystallography Open Database"}, "values": {"bulk_modulus_in_GPa": 36, "shear_modulus_in_GPa": 23, "Young's_modulus_in_GPa": 58}, "notes_on_the_results": {"notes": ["Elastic constants in GPa (atoms relaxed under strains of about 1%, x along a and y in the plane of a and b): C₁₁ = 54.0, C₁₂ = 20.4, C₁₃ = 23.6, C₃₃ = 97.6, C₄₄ = 29.5, C₁₄ = −0.1.", "A polycrystal, by Hill's mean: bulk modulus 36.5 GPa, shear modulus 23.3 GPa, Young's modulus 57.7 GPa, Poisson's ratio 0.24."]}, "run_times": {"this_calculation": ["The learned potential PET-OMat, finite-difference Hessian to precondition DFT's relaxation, 5 runs (18 atoms): 10 to 15 s each on 4 vCPUs (Intel Xeon), summing to 64 s.", "VASP, r²SCAN relaxation in a fixed cell for the elastic constants, 5 runs (18 atoms, 72 k-points): from 4.4 min (3 steps) to 18 min (6 steps) on 16 vCPUs, summing to 63 min.", "Together these used 17 vCPU-hours."]}}